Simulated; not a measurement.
{"formula": "CuSnSbSe3", "space_group": "P2_1/m", "property": "band gap under pressure", "method": {"name": "r²SCAN+rVV10, from cells of slightly less and more volume with the shape and atoms relaxed, at 0 K", "program": "dft", "known_error": "In our tests of r²SCAN on nine mostly stiff crystals without moments, the gap's dE/d ln V was on average 1.0 eV from the measured one and its dE/dP 7 meV per GPa, though a soft crystal's error per GPa can be many times that."}, "notes": ["The slopes leave out spin–orbit coupling, which can change them.", "The remaining notes are on the crystal's structure and ground state.", "r²SCAN+rVV10 puts Cu's and Ag's filled d levels too high, so such a compound's gap is typically 0.6 to 1.1 eV too narrow, and can close."], "caution": "Some of these results are doubtful; see the notes after them.", "structure": {"cell": {"a": 8.389, "b": 4.002, "c": 8.897, "beta": 100.42}, "sites": [["Cu", "2e", 0.0664, 0.25, 0.0781], ["Sn", "2e", 0.1856, 0.25, 0.7679], ["Sb", "2e", 0.6731, 0.25, 0.6396], ["Se", "2e", 0.0996, 0.25, 0.362], ["Se", "2e", 0.5833, 0.25, 0.3305], ["Se", "2e", 0.7689, 0.25, 0.986]], "relaxed_in": "r²SCAN+rVV10", "starting_structure": "a calculated one from the Alexandria database"}, "values": {"gap_slope_with_pressure_meV_per_GPa": null, "gap_slope_with_log_volume_eV": null, "least_direct_gap_slope_with_log_volume_eV": 2.22, "hydrostatic_bulk_modulus_GPa": 28.6}, "ground_state": {"method": "r²SCAN+rVV10", "program": "dft", "energy_above_hull_meV_per_atom": 76, "band_gap_eV": 0.44, "band_gap_with_spin_orbit_eV": 0.41, "magnetic_order": "none"}, "notes_on_the_results": {"notes": ["With 2% less and more volume (steps of 0.02 in ln V), and the shape and atoms relaxed, the pressure changes by +0.67 and −0.48 GPa, which is a bulk modulus of 28.6 GPa. Each 1% of volume changes a by 0.70%, b by 0.00% and c by 0.20%, and the angles too.", "The r²SCAN+rVV10 gap changes by −9 meV when squeezed and by +20 meV when stretched. Those make no single slope. The squeezed side alone gives a dE/d ln V of 0.46 eV and the stretched side 1.00, and neither counts as a result.", "The least direct gap changes by −48 meV when squeezed and by +41 meV when stretched, so its dE/d ln V is 2.22 eV and its dE/dP is −77.7 meV per GPa.", "Its elastic constants didn't settle whether the structure is mechanically stable, and these results are for it with its symmetry kept."]}, "run_times": {"this_property": ["r²SCAN+rVV10 relaxation in a fixed cell, 9 runs (12 atoms, 150 k-points): from 22 s (5 steps) to 40 s (8 steps) on 16 vCPUs (AMD EPYC), summing to 4.8 min.", "r²SCAN+rVV10 single point with band energies, 3 runs (12 atoms, bands at 50 k-points): from 9 s (80 k-points) to 10 s (72 k-points) on 16 vCPUs (AMD EPYC), summing to 28 s.", "Together these used 85 vCPU-minutes."]}}